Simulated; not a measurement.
{"formula": "Na2Mn2PaTe6", "space_group": "C2/m", "property": "relaxed structure and formation energy", "method": {"name": "r²SCAN+rVV10", "program": "dft", "known_error": "On compounds of Pa to Cm in our tests, with or without rVV10, it missed over 50 measured formation enthalpies by 0.07 to 0.08 eV per atom and 147 volumes by 2.2% on average. Its competing phases and elements may have used any of our builds. Put on one zero, their energies agreed within 0.13 meV per atom in nine of ten, but about one magnetic run in fifty ended in another state."}, "notes": ["A learned potential took the relaxation's first steps, and DFT finished it. No distortion of lower symmetry was looked for, except any that an order of spins or orbitals brings, so the crystal may be unstable against one.", "The values with spin–orbit coupling rest on a further run, with no atom moved and the spins started along c. All the others leave it out. With Pa to Cm we haven't tested the coupling's effect on the formation energy against measurement, and it can differ much between functionals and between programs.", "The hull is built from a list of measured and predicted phases of these elements, in the same method. Most of those were relaxed by a learned potential and then loosely by DFT, which in a few left the potential's cell as it was.", "In our tests the cohesive energies of 22 transition metals missed by 0.4 eV per atom on average, and a compound carries its elements' errors in proportion.", "In our tests the cohesive energies of Th to Cm missed by up to 1 eV per atom.", "A label such as Te1 counts that element's sites, in the structure's order.", "Our list of phases has no other structure of this formula, so none was compared.", "Few compounds of Pa have been made, so a missing competing phase is likelier than usual.", "A partly filled 5f shell has several states in r²SCAN, and a calculation can end in one that is up to 0.1 eV per atom above the lowest, with another gap and another ranking of the magnetic orders. In our tests, r²SCAN's volumes for metals with moments on uranium, plutonium or americium ran from 6% too small to 15% too large.", "Protactinium has no stable isotope, so this crystal is radioactive.", "r²SCAN+rVV10 can give a metal moments that are too large, or that the real one lacks, and can choose the wrong order."], "caution": "Some of these results are doubtful; see the notes after them.", "structure": {"cell": {"a": 7.311, "b": 12.113, "c": 7.949, "beta": 107.97}, "sites": [["Na", "4g", 0, 0.1578, 0], ["Mn", "4h", 0, 0.3293, 0.5], ["Pa", "2c", 0, 0, 0.5], ["Te", "4i", 0.283, 0, 0.2864], ["Te", "8j", 0.2412, 0.1734, 0.728]], "relaxed_in": "r²SCAN+rVV10", "before_relaxation": {"source": "a calculated one from the Alexandria database", "space_group": "C2/m", "cell": {"a": 7.27, "b": 12.177, "c": 8.134, "beta": 107.18}, "sites": [["Na", "4g", 0, 0.1583, 0], ["Mn", "4h", 0, 0.3298, 0.5], ["Pa", "2c", 0, 0, 0.5], ["Te", "4i", 0.2877, 0, 0.291], ["Te", "8j", 0.2402, 0.1754, 0.7205]]}}, "values": {"formation_energy_eV_per_atom": -0.822, "energy_above_hull_meV_per_atom": 36, "cohesive_energy_eV_per_atom": 3.65, "band_gap_eV": 0.0, "states_at_fermi_level_per_eV_per_atom": 0.2, "unenhanced_sommerfeld_coefficient_mJ_per_K2_per_mol_of_atoms": 0.47, "density_g_per_cm3": 5.72, "volume_Å3_per_atom": 30.44, "magnetic_order": "ferromagnetic", "kind_of_order_is_decided_in_this_method": false, "net_moment_μB_per_formula_unit": 9.0, "formation_energy_with_spin_orbit_eV_per_atom": -0.828, "band_gap_with_spin_orbit_eV": 0.0, "states_at_fermi_level_with_spin_orbit_per_eV_per_atom": 0.18, "dimensions_of_bonding": 3, "is_polar": false, "nearest_neighbours_Å": {"Mn–Te": 2.83, "Pa–Te": 2.97, "Na–Te": 3.15}, "neighbours": {"Na": "6 Te (2 at 3.15, 2 at 3.19 and 2 at 3.20 Å) [NaTe₆ octahedron, angles 77 to 107°]", "Mn": "6 Te (4 at 2.83 and 2 at 3.00 Å) [MnTe₆ octahedron, angles 86 to 96°]", "Pa": "6 Te (4 at 2.97 and 2 at 3.05 Å) [PaTe₆ octahedron]", "Te1": "2 Mn at 2.83 Å, 1 Pa at 3.05 Å and 2 Na at 3.20 Å", "Te2": "2 Mn at 2.83 and 3.00 Å, 1 Pa at 2.97 Å and 2 Na at 3.15 and 3.19 Å"}, "shortest_distances_of_other_pairs_Å": {"Na–Na": 3.82, "Mn–Pa": 3.99}, "lowest_mixture_of_other_formulas": [{"formula": "Na3PaTe4", "space_group": "P2/c", "share_of_atoms": 0.485, "formation_energy_eV_per_atom": -1.119, "structure_is_from": "Alexandria"}, {"formula": "MnTe", "space_group": "P4/nmm", "share_of_atoms": 0.303, "formation_energy_eV_per_atom": -0.568, "structure_is_from": "our own calculations"}, {"formula": "PaTe3", "space_group": "P2_1/m", "share_of_atoms": 0.121, "formation_energy_eV_per_atom": -0.881, "structure_is_by_analogy": true}, {"formula": "MnTe2", "space_group": "P-3m1", "share_of_atoms": 0.091, "formation_energy_eV_per_atom": -0.41, "structure_is_by_analogy": true}], "energy_above_that_mixture_meV_per_atom": 36}, "notes_on_the_results": {"notes": ["The states at the Fermi level are averaged over about 0.1 eV. Its bands overlap so little that this average may be what gives it most of them, so they and the Sommerfeld coefficient are only rough.", "Through its 6 Te, Na shares edges with 3 Na, 4 Mn and 2 Pa, and corners with 4 Mn and 2 Pa. Through its 6 Te, Mn shares edges with 4 Na, 3 Mn and 3 Pa, and corners with 4 Na. Through its 6 Te, Pa shares edges with 4 Na and 6 Mn, and corners with 4 Na.", "The formation energy is relative to bcc Na, antiferromagnetic δ-Mn (lower in r²SCAN+rVV10 than its usual form), tetragonal Pa and trigonal Te.", "The MnTe in the mixture lies 12 meV per atom below its usual form, which is in space group P6_3/mmc (COD 1537607).", "The MnTe₂ in the mixture lies 5 meV per atom below a measured form, which is in space group Pa-3 (COD 1011352).", "The moments on protactinium are the spins alone, without the orbital moment, which opposes the spin and is usually as large or larger. The real moments on protactinium, and their order, may be quite different, and in many such metals they vanish.", "The magnetic order is undecided, since the lowest states are too close to rank with confidence.", "It has no gap, as the valence and conduction bands overlap, by at least 0.14 eV. DFT can miss strong correlation in the 5f bands of protactinium, so the real states at the Fermi level may be quite different.", "With spin–orbit coupling it has no gap, as the valence and conduction bands, of both spins together, overlap by at least 0.13 eV. Without it there is none, as they overlap by at least 0.14 eV. The two overlaps come from different k-points, so a change in them needn't all be the coupling's.", "Its bands, in r²SCAN+rVV10, touch or overlap only slightly, and that functional can close a real gap."]}, "run_times": {"relaxation_and_ground_state": ["The learned potential PET-OMat, first guess at the structure, which DFT may not use (11 atoms): 7 s on 4 vCPUs (Intel Xeon).", "r²SCAN+rVV10 single point (11 atoms, 30 k-points, spin-polarised): 33 s on 4 vCPUs (Intel Xeon).", "r²SCAN+rVV10 single point, 21 runs (spin-polarised): from 20 s (22 atoms, 90 k-points, light settings) to 2.8 min (44 atoms, 84 k-points) on 16 vCPUs, summing to 17 min.", "r²SCAN+rVV10 relaxation, 2 runs (11 atoms, spin-polarised): 64 s (108 k-points, 7 steps) and 86 s (256 k-points, 5 steps) on 16 vCPUs (Intel Xeon).", "r²SCAN+rVV10 single point with band energies, 4 runs (11 atoms, 336 k-points, spin-polarised): from 33 s (bands at 30 k-points) to 90 s (bands at 209 k-points) on 16 vCPUs (Intel Xeon), summing to 3.7 min.", "r²SCAN+rVV10 single point with density of states (11 atoms, 63 k-points, 504-point k-mesh for the density of states, spin-polarised): 67 s on 16 vCPUs (Intel Xeon).", "r²SCAN+rVV10+SOC single point with density of states (11 atoms, 63 k-points, 504-point k-mesh for the density of states): 6.8 min on 16 vCPUs (Intel Xeon).", "r²SCAN+rVV10+SOC single point with band energies (11 atoms, 63 k-points, bands at 19 k-points): 94 s on 16 vCPUs (Intel Xeon).", "Together these used 8.8 vCPU-hours."]}}